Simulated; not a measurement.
{"formula": "LiAc2RuO6", "space_group": "C2/m", "property": "magnetic ordering temperature, exchange couplings and magnons", "method": {"name": "r²SCAN linear response, with a classical Monte Carlo", "program": "The DFT code and UppASD 6.0.2", "known_error": "On insulators it came within a fifth of the measured ordering temperature for 10 of 16 in our first test, but within a quarter for only 3 of 11 in a second, where it gave 0.5 to 5 times the measured one."}, "notes": ["The spins are turned slightly, with all the electrons free to relax, and the energy is mapped on E = −Σ J e·e over pairs of unit vectors, so a positive J favours parallel spins.", "The response is on a k-mesh of 75 points, with 212 empty bands and a smearing of 0.05 eV.", "The Curie–Weiss temperature is much rougher than an ordering temperature, and can have the wrong sign where couplings compete.", "A coupling's neighbours are the number of such pairs that an atom of its first site has, on average.", "With the same couplings, quantum spins S would have mean-field and Curie–Weiss temperatures (S + 1)/S times as large as these classical ones.", "An element's sites are numbered as they come in the structure.", "The values leave out spin–orbit coupling.", "The remaining notes are on the crystal's structure and ground state.", "The magnetic orders were compared without spin–orbit coupling, which is strong on Ru, and can change which is lowest.", "r²SCAN can choose the wrong magnetic order, or give one to a crystal that really has none."], "caution": "Some of these results are doubtful; see the notes after them.", "structure": {"cell": {"a": 9.756, "b": 5.602, "c": 5.689, "beta": 125.55}, "sites": [["Li", "2a", 0, 0, 0], ["Ac", "4i", 0.2506, 0, 0.7481], ["Ru", "2d", 0, 0.5, 0.5], ["O", "4i", 0.2582, 0, 0.201], ["O", "8j", 0.0303, 0.2565, 0.2896]], "relaxed_in": "r²SCAN", "starting_structure": "a calculated one from the Alexandria database"}, "values": {"neel_temperature_K": null, "mean_field_temperature_K": 65, "curie_weiss_temperature_K": -174, "model_keeps_the_order": true, "magnon_bandwidth_meV": 21, "fastest_magnon_speed_km_per_s": 13, "mean_spins_with_what_they_induce_μB": {"Ru": 2.92}, "chief_couplings": [{"pair": "Ru–Ru", "distance_Å": 5.6, "neighbours": 2, "spins": "opposed", "J_meV": -4.95}, {"pair": "Ru–Ru", "distance_Å": 5.63, "neighbours": 8, "spins": "half opposed", "J_meV": {"from": -4.15, "to": -3.09}}, {"pair": "Ru–Ru", "distance_Å": 5.69, "neighbours": 2, "spins": "opposed", "J_meV": -3.22}]}, "ground_state": {"method": "r²SCAN", "program": "dft", "energy_above_hull_meV_per_atom": 0, "magnetic_order": "antiferromagnetic"}, "notes_on_the_results": {"notes": ["In this calculation it is an insulator. The moments on O1 (0.12 μB) and O2 (0.12 μB) count as induced, and not as spins.", "All of one atom's couplings add up to: Ru +15.8 meV. In such a sum each counts as positive where it favours this order. The model fades them out between 7 and 14 Å, and each sum is of the faded ones, though the chief couplings are given whole. Pairs that the crystal's symmetry relates have different couplings in this order, which no Heisenberg model on a rigid lattice would give. The couplings are therefore averaged, and then add up to: Ru +16.8 meV. In the model, parallel spins lie 31 meV per spin above this order, with the structure held.", "This order isn't quite stable in the model, but cooling it in UppASD finds nothing that is lower by a thousandth of its energy. That is for the averaged couplings. With those that were calculated, a small turn lowers this order's energy.", "In a classical Monte Carlo (UppASD) it orders at 31 K, against 65 K in mean field. In one direction the order has next to no stiffness, so the Monte Carlo's figure depends much on the shape of the sample that was simulated, and isn't given as a value.", "The magnons are from linear spin-wave theory without anisotropy. The long waves' speed in the slowest direction couldn't be settled.", "In our tests this response put near neighbours' couplings up to about 4 meV too far in favour of the order that it started from. With couplings as weak as these, that can decide whether the order is stable, and raise its temperature and its magnons' energies and speeds.", "The remaining notes are on the crystal's structure and ground state.", "Without a U, the gap in r²SCAN of a compound with moments on an open d shell can be several times too narrow."]}, "run_times": {"this_property": ["r²SCAN single point (20 atoms, 64 k-points, spin-polarised, light settings): 29 s on 16 vCPUs (Intel Xeon).", "r²SCAN single point with exchange couplings (20 atoms, 75 k-points, spin-polarised): 2.3 min on 16 vCPUs (AMD EPYC).", "UppASD, classical Heisenberg Monte Carlo temperature scan with the model's ground state and spin waves (2 spins and 86 couplings per cell, supercells of some thousands of spins): 42 s on 16 vCPUs (AMD EPYC).", "Together these used 56 vCPU-minutes."]}}